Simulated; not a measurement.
{"material": "A free film of antipolar orthorhombic (Pbca) ZrO2 with (211) faces, 5 layers of cations thick, at its crystal's own lattice, with 4 × (O replaced by 2 F) on each face of the cell", "series": ["A free film of antipolar orthorhombic (Pbca) ZrO2 with (211) faces, 5 layers of cations thick, at its crystal's own lattice, with both faces ended alike. What changes is the ending.", "A free film of a compound in the phase antipolar orthorhombic (Pbca) with (211) faces, 5 layers of cations thick, at its crystal's own lattice, with 4 × (O replaced by 2 F) on each face of the cell. What changes is the compound."], "method": "Plane-wave PAW DFT in VASP 6.6.1, with static nuclei and a 600 eV cutoff, on a neutral periodic film of Zr40O72F16 with 14 Å of vacuum and a dipole correction. It was cut from the crystal's r²SCAN+rVV10 structure (indexed on a cell of 10.068, 5.263 and 5.085 Å at 90.0°, 90.0° and 90.0°), with a face of 7.318 × 12.447 Å at 88.8°. Energies are on a 1×1 k-mesh that is shifted off Γ. Levels are on a 2×2 one with Γ, which can miss a band's edge, and so are HSE06's energies, as differences from r²SCAN+rVV10's. One-shot HSE06 is HSE06's energy and levels on r²SCAN+rVV10's orbitals, without self-consistency. There is no vibrational energy, substrate or electrode. The learned potential PET-MAD, with an electrostatic term of ours, relaxed 937 arrangements of a face on 1 cut of the crystal, with the inside held, and then 48 whole films. It also relaxed 3 starts made from the forms that like films take at another thickness or strain, in a smaller cell or in a like compound. This film comes from such a start. With steps from PET-MAD, r²SCAN+rVV10 relaxed 6 structures, and this is the lowest that keeps the phase. The others ended +0.21, +0.39, +0.49, +0.50 and +0.62 eV from it. No larger cell was searched, and no other phase unless this film or a like one fell into it. Every atom was free, with no symmetry. The other functionals' values are single points on that structure and on its crystal's. By our own marks, a film keeps its phase if at most a twentieth of its middle layers' bonds break, as few are new, and as vectors they lie within 0.35 Å of the crystal's on average. A bond that moves by over 1.2 Å counts as broken.", "known_errors": ["We have no measured energy for this sort of ending.", "The crystals' ionisation energies in HSE06, one-shot or self-consistent, against 9 from photoemission on oxides and GaN: 7% off on average (our mark is 10%), and 3 are too large in size; the changes between them are 71% off (mark 50%), and 24 of 27 go the right way. This missed our marks.", "A search with twice the effort, from another seed, found a lower form, by over 0.02 J/m², in 3 of 34 films with an ending or moved ions that keep their phase. The largest gain was 0.09 J/m², or 8% of their mean surface energy.", "The records give the forms so found, but a film with no such start may have missed as much.", "In PBEsol, Quantum ESPRESSO's energies for each area differ from VASP's by 1.1% on average, in 82 of our bare films.", "On average over the 319 of our bare ZrO2 films that had both, one-shot HSE06 differs from self-consistent HSE06 by 0.2% in the energy for each area, +0.05 eV (+0.6%) in the ionisation energy and +0.12 eV (+2.4%) in the gap."], "thickness_at_the_crystal's_density_nm": 1.48, "r²SCAN+rVV10_phase": "Of the 106 bonds that its middle has as cut, it has broken 0, and it has made 0 new. As vectors they lie 0.04 Å from the crystal's. The coordination there is 6.8. So it keeps its phase.", "energies": {"about": "The film's energy over that of its crystal and the gases, for the area of its two faces, so it's their mean. The cell takes up 16 HF and gives off 8 H2O, as free molecules at 0 K.", "surface_energy_J_per_m2": {"r²SCAN+rVV10": -0.119, "r²SCAN": -0.294, "PBEsol": -0.192, "LDA": -0.175, "one-shot HSE06": -0.233}, "the_compound's_usual_phase": "monoclinic (P2₁/c)", "the_film's_energy_over_that_phase's_crystal_and_the_gases_meV_per_cation": {"r²SCAN+rVV10": -12.7, "r²SCAN": -43.7, "PBEsol": -13.6, "LDA": -23.2, "one-shot HSE06": -11.7}, "its_own_crystal's_part_of_that_meV_per_cation": {"r²SCAN+rVV10": 21.0, "r²SCAN": 39.8, "PBEsol": 41.0, "LDA": 26.4, "one-shot HSE06": 54.5}, "coverage": "4.39 × (O replaced by 2 F) per nm²", "energy_of_the_change_from_the_bare_film_eV": {"for": "each (O replaced by 2 F)", "r²SCAN+rVV10": -2.279, "r²SCAN": -2.184, "PBEsol": -1.968, "LDA": -2.286, "one-shot HSE06": -1.961, "methods_agree_on_the_sign": "yes"}}, "r²SCAN+rVV10_stress": {"about": "The film's stress beyond its crystal's, as the mean of its two faces. It's positive where a face would shrink, and x is along the cell's first axis.", "surface_stress_N_per_m": {"xx": 2.63, "yy": 1.41, "xy": -0.86}}, "levels_eV": {"the_top's_vacuum_over_the_bottom's": {"r²SCAN+rVV10": 0.0, "r²SCAN": 0.0, "PBEsol": 0.0, "LDA": 0.0}, "about_the_edges": "Against the vacuum beside each face. The film's own edges are its last filled and first empty levels, wherever in the film they lie. The crystal's edges are those of the bulk, placed by the mean potential at the middle layers' cations, so they leave out surface states and confinement.", "the_film's_own_edges": {"r²SCAN+rVV10": {"top": {"ionisation_energy": 8.25, "electron_affinity": 3.87}, "bottom": {"ionisation_energy": 8.25, "electron_affinity": 3.87}, "gap": 4.38}, "one-shot HSE06": {"top": {"ionisation_energy": 9.0, "electron_affinity": 3.41}, "bottom": {"ionisation_energy": 9.0, "electron_affinity": 3.41}, "gap": 5.59}}, "the_crystal's_edges": {"r²SCAN+rVV10": {"top": {"ionisation_energy": 8.28, "electron_affinity": 3.94}, "bottom": {"ionisation_energy": 8.28, "electron_affinity": 3.94}, "gap": 4.34}, "one-shot HSE06": {"top": {"ionisation_energy": 9.03, "electron_affinity": 3.48}, "bottom": {"ionisation_energy": 9.03, "electron_affinity": 3.48}, "gap": 5.55}}, "change_in_the_crystal's_ionisation_energy_from_the_bare_film_as_the_faces'_mean": {"r²SCAN+rVV10": 0.86, "one-shot HSE06": 0.86, "methods_agree_on_the_sign": "yes"}}, "r²SCAN+rVV10_structure": {"about": "Coordinations are Hoppe's effective ones, with their weighted bond lengths. An anion's charge is Bader's, with its hydrogens'. A face's anions are those down to 1.2 Å under its outer layer of cations.", "space_group_within_0.05_A": "P-1", "its_cut_leaves_two_like_faces": true, "the_crystal": {"coordination": 6.8, "bond_A": 2.151, "bader_charge_e": 2.68, "anions": ["8 O on 3 cations at 2.12 Å, -1.34 e", "8 O on 4 cations at 2.19 Å, -1.35 e"]}, "layers_of_cations_from_the_top": {"coordination": [6.3, 6.8, 6.8, 6.8, 6.3], "bond_A": [2.126, 2.152, 2.151, 2.153, 2.126], "bader_charge_e": [2.71, 2.68, 2.68, 2.68, 2.71]}, "spacings_between_them_A": [2.959, 2.958, 2.958, 2.96], "their_changes_from_the_crystal's_percent": [0.0, 0.0, 0.0, 0.0], "each_face's_anions_and_any_foreign_ones_inside": {"top": ["2 F on 1 cation at 1.91 Å, -0.69 e", "4 F on 2 cations at 2.16 Å, -0.76 e", "2 F on 3 cations at 2.31 Å, -0.80 e", "6 O on 3 cations at 2.14 Å, -1.30 e", "4 O on 4 cations at 2.19 Å, -1.34 e"], "bottom": ["2 F on 1 cation at 1.91 Å, -0.69 e", "4 F on 2 cations at 2.16 Å, -0.76 e", "2 F on 3 cations at 2.31 Å, -0.80 e", "6 O on 3 cations at 2.14 Å, -1.30 e", "4 O on 4 cations at 2.19 Å, -1.34 e"]}, "cell_A": [[7.318, 0.0, 0.0], [0.251, 12.445, 0.0], [0.0, 0.0, 29.8]], "fractional_positions": {"F": "0.4833 0.8815 0.7644; 0.1366 0.1171 0.7620; 0.0008 0.6103 0.7430; 0.3540 0.4997 0.7386; 0.4958 0.0912 0.7379; 0.7288 0.2546 0.7320; 0.8746 0.9896 0.7291; 0.2375 0.9596 0.7041; 0.9395 0.8033 0.2959; 0.3024 0.7734 0.2709; 0.4481 0.5083 0.2680; 0.6811 0.6717 0.2621; 0.8233 0.2632 0.2614; 0.1765 0.1524 0.2569; 0.0404 0.6459 0.2380; 0.6940 0.8814 0.2356", "O": "0.7241 0.4596 0.7216; 0.2265 0.7618 0.7203; 0.7529 0.7733 0.7195; 0.2283 0.3021 0.7177; 0.5011 0.6651 0.6833; 0.9693 0.1710 0.6800; 0.0327 0.4948 0.6754; 0.4808 0.2054 0.6707; 0.6175 0.9577 0.6694; 0.9873 0.6993 0.6657; 0.4072 0.4594 0.6562; 0.7433 0.3435 0.6509; 0.9829 0.9150 0.6426; 0.3639 0.8226 0.6332; 0.2341 0.0878 0.6322; 0.1150 0.3155 0.6303; 0.7252 0.5790 0.6277; 0.7282 0.1131 0.6222; 0.2317 0.6135 0.6193; 0.7299 0.7779 0.6070; 0.4756 0.3280 0.5863; 0.4695 0.9952 0.5791; 0.9781 0.4994 0.5791; 0.9638 0.0228 0.5706; 0.4777 0.5295 0.5695; 0.0982 0.7892 0.5669; 0.8543 0.2857 0.5646; 0.2203 0.1863 0.5573; 0.4677 0.7454 0.5420; 0.5950 0.1466 0.5332; 0.8386 0.6491 0.5323; 0.7233 0.9112 0.5306; 0.2098 0.4088 0.5285; 0.2218 0.9422 0.5223; 0.7123 0.4369 0.5189; 0.2110 0.6077 0.5090; 0.9660 0.1552 0.4911; 0.4647 0.3260 0.4811; 0.9552 0.8207 0.4777; 0.9673 0.3541 0.4716; 0.4537 0.8517 0.4694; 0.3383 0.1138 0.4677; 0.5819 0.6163 0.4668; 0.7093 0.0175 0.4580; 0.9567 0.5766 0.4427; 0.3227 0.4772 0.4354; 0.0789 0.9737 0.4331; 0.6993 0.2334 0.4305; 0.2132 0.7402 0.4294; 0.1989 0.2635 0.4209; 0.7075 0.7678 0.4209; 0.7014 0.4349 0.4137; 0.4471 0.9850 0.3930; 0.9453 0.1494 0.3807; 0.4487 0.6498 0.3778; 0.4519 0.1840 0.3723; 0.0620 0.4473 0.3697; 0.9428 0.6751 0.3679; 0.8132 0.9403 0.3668; 0.1941 0.8479 0.3574; 0.4337 0.4193 0.3491; 0.7698 0.3035 0.3439; 0.1898 0.0636 0.3343; 0.5595 0.8053 0.3306; 0.6961 0.5575 0.3293; 0.1444 0.2681 0.3246; 0.2076 0.5919 0.3201; 0.6760 0.0978 0.3167; 0.9486 0.4609 0.2823; 0.4243 0.9896 0.2805; 0.9506 0.0011 0.2797; 0.4530 0.3034 0.2784", "Zr": "0.2425 0.1376 0.7038; 0.4836 0.8329 0.7037; 0.9938 0.8440 0.7025; 0.5011 0.3656 0.7020; 0.7775 0.6088 0.6970; 0.9606 0.3500 0.6941; 0.2282 0.6071 0.6932; 0.7111 0.1027 0.6923; 0.4946 0.6812 0.6049; 0.9918 0.1791 0.6048; 0.7398 0.9403 0.6015; 0.2407 0.4420 0.5998; 0.4549 0.1685 0.5982; 0.9616 0.6669 0.5962; 0.2119 0.9294 0.5961; 0.7041 0.4276 0.5926; 0.4829 0.0059 0.5057; 0.9798 0.5067 0.5048; 0.2294 0.7702 0.5012; 0.7309 0.2668 0.5011; 0.4460 0.4960 0.4989; 0.9476 0.9928 0.4988; 0.1972 0.2562 0.4952; 0.6941 0.7570 0.4943; 0.4728 0.3353 0.4074; 0.9651 0.8335 0.4039; 0.2154 0.0960 0.4038; 0.7220 0.5944 0.4018; 0.9362 0.3209 0.4002; 0.4371 0.8226 0.3986; 0.1851 0.5838 0.3953; 0.6825 0.0818 0.3951; 0.4658 0.6603 0.3077; 0.9489 0.1557 0.3068; 0.2164 0.4129 0.3059; 0.3996 0.1541 0.3030; 0.6759 0.3973 0.2981; 0.1833 0.9189 0.2975; 0.6935 0.9300 0.2963; 0.9345 0.6254 0.2962"}}, "run_times": ["a crystal's r²SCAN+rVV10 relaxation in VASP, with steps from PET-MAD, 2 runs (12 to 24 atoms): 274 to 554 s each on 16 vCPUs (AMD EPYC).", "a search of the faces with the learned potential PET-MAD, 5 runs (120 to 128 atoms): 416 to 743 s each on 16 vCPUs (AMD EPYC, Intel Xeon).", "a film's r²SCAN+rVV10 relaxation in VASP, with steps from PET-MAD, 7 runs (120 to 128 atoms): 1,137 to 1,663 s each on 32 vCPUs (AMD EPYC, Intel Xeon).", "relaxations with the learned potential PET-MAD, 4 runs (120 to 128 atoms): 55 to 107 s each on 8 vCPUs (AMD EPYC, Intel Xeon).", "a film's single points in VASP, in r²SCAN+rVV10, r²SCAN, PBEsol and the LDA, with Bader's charges by critic2, 2 runs (120 to 128 atoms): 2,726 to 3,262 s each on 32 vCPUs (AMD EPYC, Intel Xeon).", "a film's one-shot HSE06 single point in VASP, after one in r²SCAN+rVV10, 2 runs (120 to 128 atoms): 6,347 to 7,432 s each on 32 vCPUs (AMD EPYC).", "a crystal's single points in VASP, in r²SCAN+rVV10, r²SCAN, PBEsol and the LDA, with Bader's charges by critic2 (24 atoms): 391 s on 8 vCPUs (AMD EPYC).", "a crystal's one-shot HSE06 single point in VASP, after one in r²SCAN+rVV10, 2 runs (24 atoms): 330 to 955 s each on 16 vCPUs (AMD EPYC).", "a crystal's single points in VASP, in r²SCAN+rVV10, r²SCAN, PBEsol and the LDA, with Bader's charges by critic2, 2 runs (12 to 24 atoms): 179 to 523 s each on 16 vCPUs (AMD EPYC).", "a crystal's one-shot HSE06 single point in VASP, after one in r²SCAN+rVV10 (12 atoms): 197 s on 8 vCPUs (AMD EPYC).", "a molecule's r²SCAN+rVV10 relaxation in VASP, and its single points in the other functionals, 2 runs (2 to 3 atoms): 457 to 496 s each on 16 vCPUs (AMD EPYC)."]}